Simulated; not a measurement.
{"formula": "C5H9N3O2", "space_group": "P2_1/c", "property": "relaxed structure and formation energy", "method": {"name": "r²SCAN+rVV10", "program": "dft", "known_error": "On molecular and organic crystals with hydrogen in our tests, none with a Hubbard U, it put 14 formation energies 0.1 eV per atom below their measured enthalpies, and made volumes 5% too small, on average. Its competing phases and elements may have used any of our builds. Put on one zero, their energies agreed within 0.13 meV per atom in nine of ten, but about one magnetic run in fifty ended in another state."}, "notes": ["The hull is built from a list of measured and predicted phases of these elements, in the same method. Most of those were relaxed by a learned potential and then loosely by DFT, which in a few left the potential's cell as it was.", "The formation energy leaves out zero-point energy, which matters with so much hydrogen.", "The cohesive energy is relative to free atoms, and not to free molecules.", "An organic compound can lie far above the hull and still keep, since its bonds change only over high barriers.", "The groups are judged by their atoms' distances, and leave out bonds to metals.", "A label such as C1 counts that element's sites, in the structure's order.", "The formation energy is relative to graphite, H₂ molecules, O₂ molecules and N₂ molecules.", "In a crystal of molecules, the gap in r²SCAN+rVV10 was typically 35 to 45% narrower than by G₀W₀ in our tests."], "caution": "Some of these results are doubtful; see the notes after them.", "structure": {"cell": {"a": 7.269, "b": 7.69, "c": 11.648, "beta": 93.97}, "sites": [["C", "4e", 0.156, 0.0903, 0.4326], ["C", "4e", 0.2198, 0.7055, 0.8564], ["C", "4e", 0.2221, 0.1394, 0.0419], ["C", "4e", 0.3329, 0.5903, 0.0489], ["C", "4e", 0.3264, 0.0834, 0.7258], ["H", "4e", 0.0762, 0.7236, 0.8261], ["H", "4e", 0.128, 0.0846, 0.9746], ["H", "4e", 0.2745, 0.6757, 0.3962], ["H", "4e", 0.191, 0.0515, 0.7553], ["H", "4e", 0.1858, 0.0903, 0.1252], ["H", "4e", 0.2985, 0.673, 0.7828], ["H", "4e", 0.3639, 0.1038, 0.0263], ["H", "4e", 0.3666, 0.2137, 0.7535], ["H", "4e", 0.43, 0.5072, 0.2617], ["O", "4e", 0.0647, 0.1473, 0.349], ["O", "4e", 0.411, 0.7207, 0.0873], ["N", "4e", 0.1976, 0.1734, 0.536], ["N", "4e", 0.2359, 0.572, 0.9434], ["N", "4e", 0.3254, 0.0693, 0.6017]], "relaxed_in": "r²SCAN+rVV10", "before_relaxation": {"source": "a measured one from the Crystallography Open Database", "space_group": "P2_1/c", "cell": {"a": 7.653, "b": 7.769, "c": 12.177, "beta": 98.23}, "sites": [["C", "4e", 0.1579, 0.1087, 0.4374], ["C", "4e", 0.2056, 0.6843, 0.8572], ["C", "4e", 0.2395, 0.1341, 0.0482], ["C", "4e", 0.3276, 0.5833, 0.0474], ["C", "4e", 0.3324, 0.0755, 0.722], ["H", "4e", 0.1004, 0.6598, 0.8082], ["H", "4e", 0.1529, 0.0734, 0.9994], ["H", "4e", 0.1973, 0.7044, 0.3883], ["H", "4e", 0.2158, 0.0602, 0.7386], ["H", "4e", 0.2364, 0.097, 0.1222], ["H", "4e", 0.3035, 0.6807, 0.8173], ["H", "4e", 0.3531, 0.112, 0.0285], ["H", "4e", 0.3774, 0.1828, 0.7507], ["H", "4e", 0.4056, 0.5149, 0.2548], ["O", "4e", 0.07, 0.17, 0.3564], ["O", "4e", 0.4012, 0.7149, 0.0818], ["N", "4e", 0.2027, 0.1807, 0.5398], ["N", "4e", 0.2294, 0.5572, 0.9452], ["N", "4e", 0.3299, 0.0728, 0.6018]]}}, "values": {"formation_energy_eV_per_atom": -0.306, "energy_above_hull_meV_per_atom": 194, "cohesive_energy_eV_per_atom": 4.5, "band_gap_eV": 4.59, "gap_is_direct": false, "least_direct_gap_eV": 4.63, "density_g_per_cm3": 1.46, "volume_Å3_per_atom": 8.55, "magnetic_order": "none", "covalent_groups_of_non_metals_per_formula_unit": {"C5H9N3O2": 1}, "dimensions_of_bonding": 0, "is_polar": false, "nearest_neighbours_Å": {"C–H": 1.09, "C–O": 1.22, "C–N": 1.38}, "neighbours": {"C1 and C4": "1 O at 1.22 Å and 2 N at 1.38 Å", "C2, C3 and C5": "3 H at 1.09 Å and 1 N at 1.44 to 1.45 Å", "H1, H2, H3, H4, H5, H6, H7, H8 and H9": "1 C at 1.09 Å", "O1 and O2": "1 C at 1.22 Å", "N1 and N3": "2 C at 1.38 to 1.45 Å and 1 N at 1.41 Å", "N2": "3 C (2 at 1.38 and 1 at 1.44 Å)"}, "lowest_mixture_of_other_formulas": [{"formula": "NH4CH2O2N", "space_group": "Ibam", "share_of_atoms": 0.579, "formation_energy_eV_per_atom": -0.731, "structure_is_from": "the Materials Project"}, {"formula": "NH3", "space_group": "P2_13", "share_of_atoms": 0.21, "formation_energy_eV_per_atom": -0.365, "structure_is_from": "the Materials Project"}, {"formula": "C", "share_of_atoms": 0.21}], "energy_above_that_mixture_meV_per_atom": 194}, "measured": ["Measured at 296 K: a = 7.653 Å, b = 7.769 Å, c = 12.177 Å and β = 98.23° (Meyers et al., Acta Crystallographica C, 1997; COD 2005861). The relaxed volume is 9.3% smaller. In the measured cell, the relaxed fractional coordinates put every atom but H within 0.20 Å of its measured place, and every H within 0.63 Å. A measured place of H is often rough, above all where it was found with X-rays, which hardly see H and put it too near the atom that it is bonded to.", "Measured: volume 9.43 Å³/atom (296 K, diffraction)."], "notes_on_the_results": {"notes": ["DFT reaches this structure both by itself and after a learned potential has taken the relaxation's first steps. No distortion of lower symmetry was looked for, except any that an order of spins or orbitals brings, so the crystal may be unstable against one.", "Its volume ends 9% smaller than in the measured structure from which it began. The calculation leaves out thermal and zero-point expansion.", "The strongest bonds, judged by their lengths, form separate C₅H₉O₂N₃ groups, and the shortest contact between those is H–H at 2.38 Å. Between atoms other than H it is C–C at 3.08 Å.", "Learned potentials relaxed some other structures of this formula and put them higher, and DFT didn't calculate them, so one may still be lower.", "No moments survive from a start with parallel spins.", "The band gap is indirect, from a point near k = (0.4, 0, −0.11) to Γ. The least direct gap lies at Γ. Here k is in the reciprocal axes of the conventional cell."]}, "run_times": {"relaxation_and_ground_state": ["The learned potential PET-MAD, first guess at the structure, which DFT may not use (76 atoms): 58 s on 4 vCPUs (AMD EPYC).", "r²SCAN+rVV10 single point, 2 runs (76 atoms, spin-polarised): 9 s (12 k-points) and 11 s (18 k-points) on 16 vCPUs (AMD EPYC).", "r²SCAN+rVV10 relaxation, 5 runs (76 atoms): from 12 s (18 k-points, 2 steps) to 55 s (12 k-points, 21 steps) on 16 vCPUs, summing to 2.1 min.", "r²SCAN+rVV10 single point with band energies, 2 runs (76 atoms, 18 k-points): 20 s (bands at 69 k-points) and 22 s (bands at 22 k-points) on 16 vCPUs.", "Together these used 54 vCPU-minutes."]}}